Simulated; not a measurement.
{"formula": "CaGeSiO5", "space_group": "C2/c", "property": "point defect", "of": {"defect": "Al on Ge's site"}, "method": {"name": "r²SCAN supercell at one k-point, searched from several starting structures in PBEsol, relaxed in VASP, given its energies by single points in our DFT code, corrected for its size, and set against HSE06's band edges", "program": "VASP 6.6.1 for the supercells' structures, with our DFT code for their energies, our DFT code for the band edges and the permittivity, and pydefect 0.10.1 for the correction", "known_error": "Twenty-four acceptors' levels were 0.26 eV from measured ones on average, and mostly too deep, and localised holes were up to 0.8 eV too deep; formation energies were 0.5 eV off for Schottky and Frenkel pairs, nearly all in halides, and a like calculation of neutral oxygen vacancies was 0.8 eV off. All those tests but the oxygen vacancies' had VASP's energies for the supercells, and not our DFT code's. The cells weren't relaxed again in our DFT code, which would usually change the energies only slightly. A capture's relaxation and emission peak are more sensitive to that."}, "notes": ["Charges from +1 to −1 were calculated, in a supercell of 80 atoms whose images lie 9.6 Å apart. There, at one mean-value k-point, away from Γ, VASP relaxed ten defect structures with PBEsol, and then, with r²SCAN, the best at each charge that the defect held. A relaxation stops, often at its first step in the second functional, once it is predicted to gain under 4 meV more in the first or 8 meV in the second, and that gain is counted. One that runs out of steps may have up to 50 meV left. The size correction (after Kumagai and Oba) uses a static permittivity of 9.5 to 11.9 by axis.", "The remaining notes are on the crystal's structure and ground state.", "The gap in r²SCAN is typically 20 to 30% too narrow, by our tests."], "caution": "Some of these results are doubtful; see the notes after them.", "values": {"host_band_gap_eV": 5.72, "stable_charges": [0, -1], "further_charges_may_be_stable": true, "transition_levels": [{"charges": "0/-1", "above_valence_band_eV": 1.85, "below_conduction_band_eV": 3.87, "kind": "hole localised at the defect"}], "formation_energy_with_fermi_level_at_valence_band_top_eV": {"0": 1.16, "-1": 3.01}, "formation_energy_with_fermi_level_in_mid_gap_eV": 0.15, "growth_for_these_energies": {"favours_the_defect": "most", "chemical_potentials_from_elements_at_0_K_eV": {"Al": -6.86, "Ge": -3.32}, "in_equilibrium_with": ["O₂ gas at 1000 K and 1 bar", "solid SiO₂ from the Materials Project", "solid Ca₃Al₂Ge₃O₁₂ from the Materials Project", "solid Ca₃Al₂Si₃O₁₂ from the Materials Project"]}, "unpaired_electrons": {"0": 1, "-1": 0}, "capture_of_a_carrier": {"charge_before": 0, "captures": "electron", "zero_phonon_line_eV": 3.87, "relaxation_energy_eV": 1.35, "mean_phonon_energy_meV": 69, "huang_rhys_factor": 19.5, "classical_barrier_to_nonradiative_capture_eV": 1.18, "emission_peak_if_radiative_eV": 2.52, "emission_width_at_300_K_eV": 0.77}}, "structure": {"cell": {"a": 6.483, "b": 8.606, "c": 6.767, "beta": 113.52}, "sites": [["Ca", "4e", 0, 0.3326, 0.25], ["Ge", "4a", 0, 0, 0], ["Si", "4e", 0, 0.6843, 0.25], ["O", "4e", 0, 0.0714, 0.25], ["O", "8f", 0.1014, 0.2063, 0.6121], ["O", "8f", 0.1887, 0.433, 0.9148]], "relaxed_in": "r²SCAN", "starting_structure": "a calculated one from the Open Quantum Materials Database"}, "ground_state": {"method": "r²SCAN", "program": "our DFT code", "energy_above_hull_meV_per_atom": 0, "magnetic_order": "none"}, "notes_on_the_results": {"notes": ["Aligned by the mean electrostatic potential, HSE06's valence-band top lies 0.87 eV below r²SCAN's, and its conduction-band bottom 0.32 eV above r²SCAN's, whose gap is 4.53 eV with the supercell's settings. Unless it is said below, a deep level stays put while those edges move, so its depth changes by that edge's shift.", "The formation energies and levels are from single points in our DFT code with r²SCAN, at the same k-point, on the structures that VASP relaxed: the perfect cell's and the defect's at charges of +1, 0 and −1, and also as the trapped hole distorts it. The elements' energies are our DFT code's too, as the chemical potentials are. The structures, the spins, the orbitals that decide which states count and the relaxation that follows a capture are VASP's. So are r²SCAN's own gap and band edges above, and the energy by which the perfect crystal traps a carrier, which therefore compares only roughly with the energies here.", "At the level (0/−1) the hole is localised on a single O (one with 1 Al, 1 Ca and 1 Ge neighbours). Its energy is taken from the orbital that it empties, in the distorted cell with that orbital filled, since r²SCAN would spread it out, and moves with the valence-band top from r²SCAN to HSE06. It isn't known whether the defect can turn positive, since no starting structure put a second hole into the first one's distortion.", "At a charge of −1, it has 6 O at 1.80 to 1.96 Å, where Ge had 6 O at 1.80 to 1.95 Å. At a charge of 0 the defect has the localised hole. 78% of its orbital is on one O, with 8% on another O nearby. The first O's bond to Ge, of 1.76 Å, lengthens by 0.10 Å, its bond to Al, of 1.80 Å, lengthens by 0.08 Å, and its bond to Ca, of 2.21 Å, lengthens by 0.12 Å. Farther out, two O at 2.69 Å move most, by 0.19 Å inwards.", "At a charge of 0 the defect can capture an electron from the conduction-band bottom, which frees 3.87 eV. The atoms then move, by 2.3 amu^½ Å in mass-weighted distance, and give 1.35 eV to phonons, so the emission peaks at 2.52 eV. Of that relaxation, 0.42 eV is the correction for the cell's size, mostly for the ions' polarisation beyond it. The motion and its forces are only those within the cell. By the forces that set off that motion, the phonons' mean energy is 69 meV, and so the Huang–Rhys factor is 20. That makes the band 0.72 eV wide at half its height in the cold, and 0.77 eV at 300 K. The two states' parabolas cross 1.2 eV up, which is the classical barrier to capture without light. Any error in HSE06's gap passes into these energies. Stiff modes rule the phonons' mean energy, so the Huang–Rhys factor is a lower bound. The electron is taken from its band's edge, though by this method it first traps itself in this crystal, by 0.30 eV, which would lower the zero-phonon line by as much. In our tests in GaN, this method's emission peaks were 0.15 to 0.9 eV too low.", "By this method a hole also traps itself in the perfect crystal, by 0.95 eV, so no more than the rest of its depth binds it to the defect.", "With the Fermi level at the valence-band top, the formation energy is 2.40 eV at a charge of +1. By these runs that charge is never stable, and in a larger cell the defect may not keep it.", "O₂ is taken as no richer than at 1000 K and 1 bar, and all else is at 0 K. With the Fermi level less than 2.71 eV below the conduction-band bottom its energy is below zero, so it would form until it had pushed the Fermi level back.", "Only the nearest neighbours are listed, so longer bonds may be left out. HSE06 often makes so wide a gap too narrow, by a few tenths of an eV or, in the widest, by over 2 eV, so levels may lie further from one edge or both than is given, and one just inside the true gap may be missed. The edges' error also passes into the formation energies of charged states, and of those with a shallow or localised carrier."]}, "run_times": {"this_property": ["Our DFT code, r²SCAN single point (16 atoms, 63 k-points): 8 s on 4 vCPUs (AMD EPYC).", "Our DFT code, HSE06 single point with band energies (16 atoms, 30 k-points, bands at 1 k-point): 46 s on 16 vCPUs (AMD EPYC).", "Our DFT code, r²SCAN single point with band energies (16 atoms, 135 k-points, bands at 4 k-points): 15 s on 4 vCPUs (AMD EPYC).", "Our DFT code, r²SCAN DFPT Γ-point phonons, permittivity and Born charges with their ground state (16 atoms, 63 k-points, further k-points of its own for the field's response): 18 s on 16 vCPUs (AMD EPYC).", "pydefect, finite-size charge corrections, 16 runs: 1 to 5 s each on 4 vCPUs (AMD EPYC), summing to 39 s.", "Our DFT code, r²SCAN single point, 5 runs (80 atoms, 1 k-point): from 21 s to 54 s (spin-polarised) on 4 vCPUs (Intel Xeon), summing to 2.6 min.", "Our DFT code, r²SCAN single point with band energies (16 atoms, 135 k-points, bands at 15 k-points): 13 s on 4 vCPUs (Intel Xeon).", "Its runs, timed or not, include those on the perfect crystal, and any on an element, but not those behind its hull of competing phases."]}}